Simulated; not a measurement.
{"formula": "CeNi5Sn", "space_group": "P6_3/mmc", "property": "Bader charges", "method": {"name": "r²SCAN, with Bader's analysis of the density", "program": "our DFT code", "known_error": "In our tests on over 100 crystals, our DFT code's and VASP's mean charges of an element differed by 0.01 e in the median, and by about 0.3 e at most, in perchlorates, where our DFT code's match a calculation with all the electrons."}, "notes": ["Sites are numbered by element in the order of the structure's list, and are given only where an element's atoms differ by 0.05 e or more.", "A Bader charge is not an oxidation state: in a salt it's usually smaller, and in an alloy it also counts how the atoms share the space.", "Our own script averages the atoms' charges, and gives any maximum of the density on a bond between two like atoms of a non-metal or metalloid to those atoms.", "Electrons between the atoms, as in an electride, count as an atom's unless the density has a maximum there.", "The values leave out spin–orbit coupling.", "The remaining notes are on the crystal's structure and ground state.", "r²SCAN leaves the 4f electron of trivalent Ce at the Fermi level, which can make an insulator a metal. A partly filled 4f shell has several states in r²SCAN, and a calculation can end in one that is up to 0.1 eV per atom above the lowest."], "caution": "The crystal's structure or ground state is in some doubt; see the notes after the results.", "values": {"mean_charges_e": {"Ce": 1.41, "Ni": -0.32, "Sn": 0.2}, "charges_of_unlike_sites_e": {"Ni1": -0.28, "Ni2": -0.27, "Ni3": -0.41, "Ni4": -0.31}, "mean_basin_volumes_Å3": {"Ce": 18.0, "Ni": 12.6, "Sn": 18.1}}, "structure": {"cell": {"a": 4.844, "c": 19.552}, "sites": [["Ce", "2a", 0, 0, 0], ["Ce", "2c", "1/3", "2/3", 0.25], ["Ni", "2b", 0, 0, 0.25], ["Ni", "2d", "1/3", "2/3", 0.75], ["Ni", "4f", "1/3", "2/3", 0.5431], ["Ni", "12k", 0.1663, 0.3326, 0.6462], ["Sn", "4f", "1/3", "2/3", 0.0878]], "relaxed_in": "r²SCAN", "starting_structure": "a measured one from the Crystallography Open Database"}, "ground_state": {"method": "r²SCAN", "program": "our DFT code", "energy_above_hull_meV_per_atom": 0, "magnetic_order": "antiferromagnetic"}, "notes_on_the_results": {"notes": ["The remaining notes are on the crystal's structure and ground state.", "DFT often gives a metal weak moments that the real one lacks, so this one's may not be real."]}, "run_times": {"this_property": ["Our DFT code, r²SCAN single point with Bader charges (56 atoms, 150 k-points, spin-polarised): 28 min on 16 vCPUs (Intel Xeon)."]}}